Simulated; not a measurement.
{"formula": "Hf2Ni3P3", "space_group": "Pnma", "property": "relaxed structure and formation energy", "method": {"name": "r²SCAN", "program": "dft", "known_error": "On compounds other than oxides and halides in our tests, it missed measured formation enthalpies by 0.06 eV per atom and volumes by 1.6% on average. Its competing phases and elements may have used any of our builds. Put on one zero, their energies agreed within 0.13 meV per atom in nine of ten, but about one magnetic run in fifty ended in another state."}, "notes": ["A learned potential took the relaxation's first steps, and DFT finished it. No distortion of lower symmetry was looked for, except any that an order of spins or orbitals brings, so the crystal may be unstable against one.", "The values with spin–orbit coupling rest on a further run, with no atom moved. All the others leave it out.", "The hull is built from a list of measured and predicted phases of these elements, in the same method. Most of those were relaxed by a learned potential and then loosely by DFT, which in a few left the potential's cell as it was.", "In our tests the cohesive energies of 22 transition metals missed by 0.4 eV per atom on average, and a compound carries its elements' errors in proportion.", "The states at the Fermi level are averaged over about 0.1 eV.", "A label such as Hf1 counts that element's sites, in the structure's order.", "The formation energy is relative to hcp Hf, ferromagnetic fcc Ni and black P (measured enthalpies usually start from red P or else from white P, which lies higher).", "Our list of phases has no other structure of this formula, so none was compared."], "values": {"formation_energy_eV_per_atom": -1.064, "energy_above_hull_meV_per_atom": 0, "cohesive_energy_eV_per_atom": 5.67, "band_gap_eV": 0.0, "states_at_fermi_level_per_eV_per_atom": 0.43, "unenhanced_sommerfeld_coefficient_mJ_per_K2_per_mol_of_atoms": 1.02, "density_g_per_cm3": 9.53, "volume_Å3_per_atom": 13.64, "magnetic_order": "none", "formation_energy_with_spin_orbit_eV_per_atom": -1.061, "band_gap_with_spin_orbit_eV": 0.0, "states_at_fermi_level_with_spin_orbit_per_eV_per_atom": 0.43, "dimensions_of_bonding": 3, "is_polar": false, "nearest_neighbours_Å": {"Ni–P": 2.18, "Hf–P": 2.58}, "neighbours": {"Hf1": "6 P at 2.58 to 2.71 Å, 5 Ni (1 at 2.72, 2 at 2.88 and 2 at 3.00 Å) and 6 Hf at 3.59 to 3.73 Å [HfP₆ octahedron, angles 79 to 96°]", "Hf2": "6 P (2 at 2.69, 2 at 2.71 and 2 at 2.84 Å), 9 Ni at 2.88 to 3.25 Å and 4 Hf (2 at 3.59, 1 at 3.61 and 1 at 3.69 Å) [HfP₆ trigonal prism; 1 more P at 3.57 Å]", "Ni1 and Ni3": "4 P at 2.22 to 2.32 Å, 3 Ni at 2.47 to 2.66 Å and 5 Hf at 2.88 to 3.25 Å [NiP₄ tetrahedron, angles 99 to 116°]", "Ni2": "4 P (1 at 2.18, 1 at 2.24 and 2 at 2.25 Å), 2 Ni at 2.47 Å and 4 Hf (1 at 2.72, 2 at 2.88 and 1 at 2.91 Å) [NiP₄ tetrahedron, angles 102 to 117°]", "P1": "6 Ni at 2.22 to 2.32 Å and 3 Hf (1 at 2.61 and 2 at 2.84 Å)", "P2": "4 Ni (2 at 2.25, 1 at 2.27 and 1 at 2.32 Å) and 4 Hf (2 at 2.66 and 2 at 2.71 Å)", "P3": "2 Ni at 2.18 and 2.24 Å (138° apart) and 5 Hf (2 at 2.58, 2 at 2.69 and 1 at 2.71 Å)"}, "lowest_mixture_of_other_formulas": [{"formula": "Hf2NiP2", "space_group": "P6_3/mmc", "share_of_atoms": 0.446, "formation_energy_eV_per_atom": -1.292, "structure_is_by_analogy": true}, {"formula": "Hf2Ni12P7", "space_group": "P-6", "share_of_atoms": 0.375, "formation_energy_eV_per_atom": -0.741, "structure_is_by_analogy": true}, {"formula": "HfNi2P2", "space_group": "P-3m1", "share_of_atoms": 0.179, "formation_energy_eV_per_atom": -0.937, "structure_is_from": "Alexandria"}], "energy_above_that_mixture_meV_per_atom": -42}, "structure": {"cell": {"a": 12.212, "b": 3.591, "c": 9.953}, "sites": [["Hf", "4c", 0.0042, 0.25, 0.1644], ["Hf", "4c", 0.2901, 0.25, 0.0737], ["Ni", "4c", 0.018, 0.25, 0.5958], ["Ni", "4c", 0.283, 0.25, 0.3659], ["Ni", "4c", 0.3349, 0.25, 0.7755], ["P", "4c", 0.1015, 0.25, 0.3973], ["P", "4c", 0.1453, 0.25, 0.762], ["P", "4c", 0.3729, 0.25, 0.555]], "relaxed_in": "r²SCAN", "before_relaxation": {"source": "a calculated one from the Materials Project", "space_group": "Pnma", "cell": {"a": 12.189, "b": 3.588, "c": 9.944}, "sites": [["Hf", "4c", 0.0045, 0.25, 0.1642], ["Hf", "4c", 0.2903, 0.25, 0.0728], ["Ni", "4c", 0.0175, 0.25, 0.596], ["Ni", "4c", 0.2832, 0.25, 0.3648], ["Ni", "4c", 0.3349, 0.25, 0.7748], ["P", "4c", 0.1017, 0.25, 0.3972], ["P", "4c", 0.145, 0.25, 0.7614], ["P", "4c", 0.3727, 0.25, 0.5545]]}}, "notes_on_the_results": {"notes": ["Through its 6 P, Hf1 shares a face with 1 Ni, edges with 6 Hf and 4 Ni, and corners with 8 Hf (Hf–P–Hf 120 to 150°) and 9 Ni. Through its 6 P, Hf2 shares faces with 2 Hf, edges with 2 Hf and 9 Ni, and corners with 8 Hf (Hf–P–Hf 120 to 150°) and 6 Ni. Through its 4 P, Ni1 shares edges with 5 Hf and 3 Ni, and corners with 3 Hf and 12 Ni (Ni–P–Ni 102 to 146°). Through its 4 P, Ni2 shares a face with 1 Hf, edges with 3 Hf and 2 Ni, and corners with 7 Hf and 8 Ni (Ni–P–Ni 106 to 138°). Through its 4 P, Ni3 shares edges with 5 Hf and 3 Ni, and corners with 5 Hf and 8 Ni (Ni–P–Ni 103 to 146°).", "The relaxed crystal is itself among the listed phases, one from the Materials Project, and the Materials Project or the COD lists a sample in its space group.", "No lower state came from starting with parallel or opposed spins."]}, "run_times": {"relaxation_and_ground_state": ["The learned potential PET-OMat, first guess at the structure, which DFT may not use (32 atoms): 16 s on 4 vCPUs (AMD EPYC).", "r²SCAN single point (32 atoms, 24 k-points, spin-polarised): 53 s on 4 vCPUs (AMD EPYC).", "r²SCAN single point, 12 runs: from 15 s (32 atoms, 108 k-points, light settings) to 1.9 min (64 atoms, 54 k-points, spin-polarised, light settings) on 16 vCPUs (AMD EPYC), summing to 7.0 min.", "r²SCAN relaxation (32 atoms, 108 k-points, 5 steps): 32 s on 16 vCPUs (AMD EPYC).", "r²SCAN single point with band energies (32 atoms, 108 k-points, bands at 117 k-points): 54 s on 16 vCPUs (AMD EPYC).", "r²SCAN single point with density of states (32 atoms, 48 k-points, 384-point k-mesh for the density of states): 34 s on 16 vCPUs (AMD EPYC).", "r²SCAN+SOC single point with density of states (32 atoms, 48 k-points, 384-point k-mesh for the density of states): 2.2 min on 16 vCPUs (AMD EPYC).", "Together these used 3.1 vCPU-hours."]}}